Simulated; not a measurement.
{"formula": "Ba4CaNb3O12", "space_group": "Im-3m", "property": "plasma frequency and Fermi velocity", "method": {"name": "r²SCAN", "program": "The DFT code and BoltzTraP2 26.3.1", "known_error": "In our tests on 28 metals, its plasma frequencies missed the measured ones by 13% in the median and were mostly too high, most of all in the magnets Fe and FeSn, at 1.7 and 2.6 times the measured."}, "notes": ["BoltzTraP2 interpolated the bands from 35 irreducible k-points. The sums over the Fermi surface are at 300 K, without spin–orbit coupling. The plasma frequency is Drude's, unscreened. All electrons are taken to have one mean free path λ, which isn't calculated. Correlations that make electrons heavier are left out.", "These are the figures of the magnetic order that is given, and can change much with that order.", "The remaining notes are on the crystal's structure and ground state.", "Without a U, r²SCAN can turn an insulating oxide or halide with moments into a metal.", "r²SCAN can give a metal moments that are too large, or that the real one lacks, and can choose the wrong order."], "caution": "The crystal's structure or ground state is in some doubt; see the notes after the results.", "structure": {"cell": {"a": 8.328}, "sites": [["Ba", "8c", 0.25, 0.25, 0.25], ["Ca", "2a", 0, 0, 0], ["Nb", "6b", 0, 0.5, 0.5], ["O", "12d", 0.25, 0, 0.5], ["O", "12e", 0.2687, 0, 0]], "relaxed_in": "r²SCAN", "starting_structure": "a calculated one from the Alexandria database"}, "values": {"plasma_frequency_eV": 1.74, "rms_fermi_velocity_1e5_m_per_s": 2.61, "resistivity_times_mean_free_path_1e-16_ohm_m2": 43.8, "spin_polarisation_of_current_percent": 81}, "ground_state": {"method": "r²SCAN", "program": "dft", "energy_above_hull_meV_per_atom": 35, "magnetic_order": "ferromagnetic", "kind_of_order_is_decided_in_this_method": false}, "notes_on_the_results": {"notes": ["The mean plasma frequency is 1.65 eV for the majority spin and 0.54 eV for the minority spin, which add in squares. In these sums the two spins have 0.20 and 0.04 states per eV and atom, with root-mean-square velocities of 2.74 and 1.92 × 10⁵ m/s. With one relaxation time, the current's spin polarisation is 81%, in favour of the majority spin.", "The remaining notes are on the crystal's structure and ground state.", "The magnetic order is undecided, since the lowest states are too close to rank with confidence.", "The ground state's Fermi level lies about 0.4 eV above a gap of about 3.0 eV, with 1 electron between them for every 20 atoms. A functional without exact exchange, or a high symmetry, can spread out a carrier that the real crystal traps."]}, "run_times": {"this_property": ["r²SCAN single point with band energies, 3 runs (20 atoms, 7×7×7 k-mesh, spin-polarised): from 13 s (bands at 20 k-points) to 41 s (bands at 320 k-points) on 16 vCPUs (AMD EPYC), summing to 69 s.", "BoltzTraP2, band interpolation and Boltzmann transport, 2 runs (20 atoms, 6 bands): 2 s (35 irreducible k-points) and 3 s (20 irreducible k-points) on 4 vCPUs (AMD EPYC).", "Together these used 19 vCPU-minutes."]}}